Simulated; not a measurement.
{"formula": "Cs2ReBr5Cl", "space_group": "I4mm", "property": "a calculation that gave no result", "of": {"calculation": "magnetocrystalline anisotropy", "settings": {"functional": "r2SCAN", "self-consistent": false}}, "method": {"name": "magnetocrystalline anisotropy, for the crystal as relaxed in r²SCAN+rVV10", "program": "dft"}, "notes": ["The remaining notes are on the crystal's structure and ground state.", "Without a U, the gap in r²SCAN+rVV10 of a compound with moments on an open d shell can be several times too narrow.", "With spin–orbit coupling a gap in r²SCAN+rVV10 is usually too narrow, so it needn't be nearer the real one than the gap without.", "The magnetic orders were compared without spin–orbit coupling, which is strong on Re, and can change which is lowest.", "r²SCAN+rVV10 can choose the wrong magnetic order, or give one to a crystal that really has none."], "structure": {"cell": {"a": 7.463, "c": 10.616}, "sites": [["Cs", "4b", 0, 0.5, 0], ["Re", "2a", 0, 0, 0.2508], ["Br", "2a", 0, 0, 0.0131], ["Br", "8c", 0.2392, 0.2392, 0.2503], ["Cl", "2a", 0, 0, 0.474]], "relaxed_in": "r²SCAN+rVV10", "starting_structure": "a calculated one from the Alexandria database"}, "ground_state": {"method": "r²SCAN+rVV10", "program": "dft", "energy_above_hull_meV_per_atom": 3, "magnetic_order": "antiferromagnetic"}, "notes_on_the_results": {"notes": ["The anisotropy is not settled, since the spins' response to spin–orbit coupling could not be solved in second variation. Self-consistent runs, which don't need that response, weren't made."]}, "run_times": {"this_calculation": ["r²SCAN single point with force-theorem magnetic anisotropy, stopped by an error (18 atoms, 3×3×3 k-mesh, spin-polarised): 2.0 min on 16 vCPUs (Intel Xeon).", "r²SCAN single point (18 atoms, 3×3×3 k-mesh, spin-polarised): 78 s on 4 vCPUs (Intel Xeon).", "pymatgen, Ewald sums of magnetic dipoles: 1 s on 4 vCPUs (AMD EPYC).", "Together these used 37 vCPU-minutes."]}}